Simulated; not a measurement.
{"formula": "Ba2Ga3Sn", "space_group": "Pmm2", "property": "relaxed structure and formation energy", "method": {"name": "r²SCAN", "program": "dft", "known_error": "On alloys and other crystals with few anions or none in our tests, it missed measured formation enthalpies by 0.05 eV per atom and volumes by 1.5% on average. Its competing phases and elements may have used any of our builds. Put on one zero, their energies agreed within 0.13 meV per atom in nine of ten, but about one magnetic run in fifty ended in another state."}, "notes": ["A learned potential took the relaxation's first steps, and DFT finished it. No distortion of lower symmetry was looked for, except any that an order of spins or orbitals brings, so the crystal may be unstable against one.", "The values with spin–orbit coupling rest on a further run, with no atom moved. All the others leave it out.", "The hull is built from a list of measured and predicted phases of these elements, in the same method. Most of those were relaxed by a learned potential and then loosely by DFT, which in a few left the potential's cell as it was.", "The states at the Fermi level are averaged over about 0.1 eV.", "A label such as Ba1 counts that element's sites, in the structure's order.", "The formation energy is relative to bcc Ba, α-Ga and grey Sn.", "r²SCAN puts grey tin, the reference for Sn, about 0.1 eV per atom too far below white tin, the metal (against the real difference in Mehl et al., arXiv:2010.07168). So a metal's formation energy can be about 0.1 eV too high for each Sn atom, as our fit to measured intermetallics also finds, with a wide scatter. That changes its energy above the hull only where elemental Sn is a competing phase."], "structure": {"cell": {"a": 4.502, "b": 5.174, "c": 7.822}, "sites": [["Ba", "1a", 0, 0, 0], ["Ba", "1c", 0.5, 0, 0.495], ["Ga", "1b", 0, 0.5, 0.3259], ["Ga", "1b", 0, 0.5, 0.6452], ["Ga", "1d", 0.5, 0.5, 0.18], ["Sn", "1d", 0.5, 0.5, 0.8321]], "relaxed_in": "r²SCAN", "before_relaxation": {"source": "a calculated one from the Alexandria database", "space_group": "Pmm2", "cell": {"a": 4.585, "b": 5.142, "c": 7.928}, "sites": [["Ba", "1a", 0, 0, 0], ["Ba", "1c", 0.5, 0, 0.4952], ["Ga", "1b", 0, 0.5, 0.326], ["Ga", "1b", 0, 0.5, 0.6461], ["Ga", "1d", 0.5, 0.5, 0.1802], ["Sn", "1d", 0.5, 0.5, 0.8326]]}}, "values": {"formation_energy_eV_per_atom": -0.641, "energy_above_hull_meV_per_atom": 8, "cohesive_energy_eV_per_atom": 3.28, "band_gap_eV": 0.0, "states_at_fermi_level_per_eV_per_atom": 0.41, "unenhanced_sommerfeld_coefficient_mJ_per_K2_per_mol_of_atoms": 0.97, "density_g_per_cm3": 5.49, "volume_Å3_per_atom": 30.37, "magnetic_order": "none", "formation_energy_with_spin_orbit_eV_per_atom": -0.642, "band_gap_with_spin_orbit_eV": 0.0, "states_at_fermi_level_with_spin_orbit_per_eV_per_atom": 0.41, "dimensions_of_bonding": 3, "is_polar": true, "nearest_neighbours_Å": {"Ga–Ga": 2.5, "Ga–Sn": 2.68, "Ba–Ga": 3.57}, "neighbours": {"Ba1": "8 Ga (2 at 3.63, 4 at 3.71 and 2 at 3.79 Å), 4 Sn at 3.67 Å and 6 Ba (2 at 4.48, 2 at 4.50 and 2 at 4.55 Å)", "Ba2": "10 Ga (2 at 3.57, 4 at 3.62 and 4 at 3.68 Å), 2 Sn at 3.69 Å and 6 Ba (2 at 4.48, 2 at 4.50 and 2 at 4.55 Å)", "Ga1": "3 Ga (1 at 2.50 and 2 at 2.52 Å) and 6 Ba (2 at 3.63 and 4 at 3.68 Å)", "Ga2": "1 Ga at 2.50 Å, 2 Sn at 2.68 Å and 6 Ba (4 at 3.62 and 2 at 3.79 Å)", "Ga3": "2 Ga at 2.52 Å, 1 Sn at 2.72 Å and 6 Ba (2 at 3.57 and 4 at 3.71 Å)", "Sn": "3 Ga (2 at 2.68 and 1 at 2.72 Å) and 6 Ba (4 at 3.67 and 2 at 3.69 Å)"}, "lowest_mixture_of_other_formulas": [{"formula": "Ba3Ga2Sn2", "space_group": "Immm", "share_of_atoms": 0.583, "formation_energy_eV_per_atom": -0.739, "structure_is_by_analogy": true}, {"formula": "BaGa4", "space_group": "I4/mmm", "share_of_atoms": 0.417, "formation_energy_eV_per_atom": -0.509, "structure_is_from": "the Materials Project"}], "energy_above_that_mixture_meV_per_atom": 2}, "notes_on_the_results": {"notes": ["The crystal lies 8 meV per atom above another structure of this formula, one from Alexandria in space group Fmmm. That structure has a formation energy of −0.649 eV per atom and 30.3 Å³ per atom, and is listed with 12 atoms in its primitive cell. On its own mesh of k-points, that structure's gap is zero in r²SCAN.", "No lower state came from starting with parallel or opposed spins."]}, "run_times": {"relaxation_and_ground_state": ["The learned potential PET-MAD, first guess at the structure, which DFT may not use (6 atoms): 11 s on 4 vCPUs (AMD EPYC).", "r²SCAN single point, 11 runs: from 10 s (6 atoms, 180 k-points, light settings) to 41 s (12 atoms, 100 k-points, spin-polarised, light settings) on 4 vCPUs, summing to 3.8 min.", "r²SCAN single point (12 atoms, 96 k-points, spin-polarised, light settings): 11 s on 16 vCPUs (AMD EPYC).", "r²SCAN relaxation (6 atoms, 224 k-points, 5 steps): 36 s on 4 vCPUs (AMD EPYC).", "r²SCAN single point with band energies (6 atoms, 240 k-points, bands at 215 k-points): 8 s on 16 vCPUs (AMD EPYC).", "r²SCAN single point with density of states (6 atoms, 108 k-points, 864-point k-mesh for the density of states): 25 s on 4 vCPUs (Intel Xeon).", "r²SCAN+SOC single point with density of states (6 atoms, 108 k-points, 864-point k-mesh for the density of states): 19 s on 16 vCPUs (AMD EPYC).", "Together these used 30 vCPU-minutes."]}}